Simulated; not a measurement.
{"formula": "ZnSiAs0.219P1.781", "space_group": "I-42d", "property": "random alloy", "of": {"alloy": "ZnSi(As1-xPx)2", "x": 0.891}, "method": {"name": "r²SCAN on a special quasirandom cell of 128 atoms, at 0 K and without the entropy of mixing; the gap is HSE06's without spin–orbit coupling, self-consistent on one k-point, plus what a dense mesh adds in the end members, and with degenerate band edges averaged", "program": "The DFT code, and icet 4.0 for the arrangement", "known_error": "In our tests on 14 alloys of tetrahedral semiconductors, the gap (with spin–orbit coupling, where that was calculated) was on average 0.2 eV narrower than the measured one (mostly at low temperature); outside the nitrides the bowing was on average 0.1 eV off, and usually too small; and six alloys' interaction parameters lay on average 0.03 eV from those fitted to phase diagrams, usually above."}, "notes": ["A point with no name holds a band edge of an end member, and in the alloy may lie on a valley's slope.", "The distances are means over each shared site's 4 nearest atoms.", "Coordinates of k are in the reciprocal axes of the conventional cell."], "structure": {"cell": {"a": 5.401, "c": 10.516}, "sites": [["Zn", "4a", 0, 0, 0], ["Si", "4b", 0, 0, 0.5], [{"As": 0.109, "P": 0.891}, "8d", 0.2664, 0.25, 0.125]], "relaxed_in": "r²SCAN", "starting_structure": "one between the relaxed ZnSiAs2 and ZnSiP2, both begun in the structure of ZnSiAs2, which is a calculated one from the Materials Project"}, "values": {"band_gap_eV": 1.92, "band_gap_with_spin_orbit_eV": 1.91, "gap_type": "direct", "valence_top_at": "Γ", "conduction_bottom_at": "Γ", "gaps_to_the_conduction_edge_at_other_points_eV": {"near k = (0.07, 0, 1)": 2.14}, "bowing_at_this_x_eV": 0.42, "end_members_gaps_in_this_structure_eV": {"ZnSiAs2": 1.77, "ZnSiP2": 1.98}, "mixing_energy_meV_per_atom": 2.7, "interaction_parameter_eV_per_shared_site": 0.056, "formation_energy_eV_per_atom": -0.388, "density_g_per_cm3": 3.57, "volume_Å3_per_atom": 19.18, "volume_above_vegards_law_percent": 0.0, "mean_nearest_neighbour_distances_Å": {"Zn–As": 2.43, "Zn–P": 2.36, "Si–As": 2.34, "Si–P": 2.26}}, "ground_state": {"method": "r²SCAN", "program": "dft", "energy_above_hull_meV_per_atom": 3}, "notes_on_the_results": {"notes": ["The structure is the supercell's average, in ZnSiAs2's symmetry, and the atoms lie up to 0.11 Å from its sites. A learned potential took the relaxation's first steps, and DFT finished it.", "The formation energy is relative to hcp Zn, diamond Si, black P (measured enthalpies usually start from red P or else from white P, which lies higher) and black As (not its usual form)."]}, "run_times": {"this_property": ["r²SCAN single point, 2 runs (8 atoms): 17 s (75 k-points, spin-polarised) and 21 s (245 k-points) on 4 vCPUs (Intel Xeon).", "r²SCAN relaxation (8 atoms, 75 k-points, 5 steps): 6 s on 4 vCPUs (AMD EPYC 9R45).", "r²SCAN single point with band energies, 2 runs (8 atoms, 75 k-points): 6 s (bands at 38 k-points) and 6 s (bands at 21 k-points) on 4 vCPUs.", "The learned potential PET-MAD, first guess at the structure, which DFT may not use (8 atoms): 13 s on 4 vCPUs (AMD EPYC).", "r²SCAN single point, 4 runs (8 atoms): from 7 s (245 k-points) to 14 s (128 k-points) on 4 vCPUs (AMD EPYC), summing to 38 s.", "r²SCAN relaxation (8 atoms, 75 k-points, 4 steps): 7 s on 4 vCPUs (AMD EPYC).", "r²SCAN relaxation (128 atoms, 2×2×2 k-mesh, 4 steps): 3.2 min on 16 vCPUs (Intel Xeon).", "r²SCAN single point with band energies, 4 runs (8 atoms): from 5 s (75 k-points, bands at 11 k-points) to 9 s (75 k-points, bands at 61 k-points) on 4 vCPUs (AMD EPYC), summing to 25 s.", "r²SCAN single point with band energies (128 atoms, 1 k-point, bands at 9 k-points): 94 s on 16 vCPUs (AMD EPYC).", "The learned potential PET-MAD, relaxations of the shaken end members, with the choice of their supercell (128 atoms): 89 s on 4 vCPUs (AMD EPYC).", "HSE06 single point with band energies, 4 runs (8 atoms, bands at 4 k-points): from 12 s (75 k-points) to 27 s (5×5×5 k-mesh) on 16 vCPUs (AMD EPYC), summing to 71 s.", "icet and the learned potential PET-MAD, search for a special quasirandom structure, and its relaxation to start DFT from (128 atoms): 62 s on 4 vCPUs (AMD EPYC).", "r²SCAN+SOC single point with band energies, 2 runs (8 atoms, 16 k-points, bands at 4 k-points): 10 to 15 s each on 4 vCPUs (AMD EPYC).", "r²SCAN+SOC single point with band energies (128 atoms, 1 k-point, bands at 1 k-point): 82 s on 16 vCPUs (AMD EPYC).", "HSE06 single point with unfolded bands (128 atoms, 1 k-point, bands at 3 k-points): 21 min on 32 vCPUs (AMD EPYC).", "Together these used 13 vCPU-hours.", "Its runs, timed or not, include those on its pure end members."]}}